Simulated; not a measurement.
{"formula": "C30H41KO6Si", "space_group": "R3m", "property": "Bader charges", "method": {"name": "r²SCAN+rVV10, with Bader's analysis of the density", "program": "our DFT code", "known_error": "In our tests on over 100 crystals, our DFT code's and VASP's mean charges of an element differed by 0.01 e in the median, and by about 0.3 e at most, in perchlorates, where our DFT code's match a calculation with all the electrons."}, "notes": ["Sites are numbered by element in the order of the structure's list, and are given only where an element's atoms differ by 0.05 e or more.", "A Bader charge is not an oxidation state: in a salt it's usually smaller, and in an alloy it also counts how the atoms share the space.", "Our own script averages the atoms' charges, and gives any maximum of the density on a bond between two like atoms of a non-metal or metalloid to those atoms.", "The remaining notes are on the crystal's structure and ground state.", "In a crystal of molecules, the gap in r²SCAN+rVV10 was typically 35 to 45% narrower than by G₀W₀ in our tests."], "values": {"mean_charges_e": {"K": 0.88, "H": 0.0, "Si": 2.86, "C": 0.11, "O": -1.14}, "charges_of_unlike_sites_e": {"H1": -0.72, "H2": -0.73, "H3": 0.04, "H4": 0.04, "H5": 0.05, "H6": 0.05, "H7": 0.03, "H8": 0.03, "H9": 0.01, "H10": 0.06, "H11": 0.03, "C1": -0.58, "C2": -0.08, "C3": -0.08, "C4": -0.07, "C5": -0.08, "C6": -0.07, "C7": 0.5, "C8": 0.5}, "mean_basin_volumes_Å3": {"K": 20.1, "H": 7.4, "Si": 4.8, "C": 10.4, "O": 12.8}}, "structure": {"cell": {"a": 14.141, "c": 13.601}, "sites": [["K", "3a", 0, 0, 0.0002], ["H", "3a", 0, 0, 0.1959], ["H", "3a", 0, 0, 0.4301], ["H", "9b", 0.0848, 0.9152, 0.1541], ["H", "9b", 0.0891, 0.9109, 0.4679], ["H", "9b", 0.1854, 0.8146, 0.1476], ["H", "9b", 0.1905, 0.8095, 0.463], ["H", "9b", 0.2388, 0.7612, 0.3026], ["H", "18c", 0.0299, 0.4339, 0.2978], ["H", "18c", 0.0499, 0.2717, 0.8641], ["H", "18c", 0.0982, 0.3655, 0.9643], ["H", "18c", 0.1063, 0.3896, 0.7366], ["Si", "3a", 0, 0, 0.314], ["C", "9b", 0.0791, 0.9209, 0.3113], ["C", "9b", 0.1077, 0.8923, 0.2223], ["C", "9b", 0.1103, 0.8897, 0.3976], ["C", "9b", 0.1645, 0.8355, 0.2181], ["C", "9b", 0.1672, 0.8328, 0.3951], ["C", "9b", 0.1945, 0.8055, 0.3051], ["C", "18c", 0.0561, 0.2786, 0.9447], ["C", "18c", 0.1112, 0.3886, 0.656], ["O", "9b", 0.1139, 0.8861, 0.9807], ["O", "9b", 0.2223, 0.7777, 0.6257]], "relaxed_in": "r²SCAN+rVV10", "starting_structure": "a measured one from the Crystallography Open Database"}, "ground_state": {"method": "r²SCAN+rVV10", "program": "our DFT code", "energy_above_hull_meV_per_atom": 255, "magnetic_order": "none"}, "notes_on_the_results": {"notes": ["The basins leave out 9% of the cell, where the density is under 0.001 electrons per bohr³."]}, "run_times": {"this_property": ["Our DFT code, r²SCAN+rVV10 single point with Bader charges (79 atoms, 54 k-points): 30 s on 16 vCPUs (AMD EPYC)."]}}